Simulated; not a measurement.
{"formula": "MgNiTi(PO4)3", "space_group": "R3c", "property": "Bader charges", "method": {"name": "r²SCAN+U (U = 2.4 eV on Ni and 1.4 eV on Ti), with Bader's analysis of the density", "program": "our DFT code", "known_error": "In our tests on over 100 crystals, our DFT code's and VASP's mean charges of an element differed by 0.01 e in the median, and by about 0.3 e at most, in perchlorates, where our DFT code's match a calculation with all the electrons."}, "notes": ["Sites are numbered by element in the order of the structure's list, and are given only where an element's atoms differ by 0.05 e or more.", "A Bader charge is not an oxidation state: in a salt it's usually smaller, and in an alloy it also counts how the atoms share the space.", "Our own script averages the atoms' charges, and gives any maximum of the density on a bond between two like atoms of a non-metal or metalloid to those atoms.", "Electrons between the atoms, as in an electride, count as an atom's unless the density has a maximum there.", "The remaining notes are on the crystal's structure and ground state.", "r²SCAN+U can choose the wrong magnetic order, or give one to a crystal that really has none."], "caution": "The crystal's structure or ground state is in some doubt; see the notes after the results.", "structure": {"cell": {"a": 8.511, "c": 20.369}, "sites": [["Mg", "6a", 0, 0, -0.0004], ["Ni", "6a", 0, 0, 0.1382], ["Ti", "6a", 0, 0, 0.3536], ["P", "18b", 0.0012, 0.2946, 0.2457], ["O", "18b", 0.002, 0.1999, 0.1833], ["O", "18b", 0.006, 0.1921, 0.3073], ["O", "18b", 0.0216, 0.1844, 0.922], ["O", "18b", 0.1679, 0.4852, 0.2388]], "relaxed_in": "r²SCAN+U (U = 2.4 eV on Ni and 1.4 eV on Ti)", "starting_structure": "a calculated one from the Materials Project"}, "values": {"mean_charges_e": {"Mg": 1.8, "Ni": 1.57, "Ti": 2.48, "P": 3.9, "O": -1.46}, "charges_of_unlike_sites_e": {"O1": -1.42, "O2": -1.43, "O3": -1.53, "O4": -1.47}, "mean_basin_volumes_Å3": {"Mg": 5.2, "Ni": 7.8, "Ti": 6.8, "P": 2.8, "O": 15.2}}, "ground_state": {"method": "r²SCAN+U", "program": "our DFT code", "energy_above_hull_meV_per_atom": 67, "magnetic_order": "ferromagnetic"}, "notes_on_the_results": {"notes": ["The remaining notes are on the crystal's structure and ground state.", "The gap depends on the magnetic order: on the k-points of the final runs in r²SCAN+U, an order with opposed spins at +18.0 meV per Ni has a gap of about 0.3 eV, where the given order has none.", "The crystal comes out as a metal with its U, which suits insulators: a U favours moments, and an order of charges or orbitals that would open a gap can be missed."]}, "run_times": {"this_property": ["Our DFT code, r²SCAN+U single point with Bader charges (36 atoms, 8×8×8 k-mesh, spin-polarised): 5.5 min on 16 vCPUs (AMD EPYC)."]}}